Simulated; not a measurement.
{"formula": "Hf2S", "space_group": "P6_3/mmc", "property": "Bader charges", "method": {"name": "r²SCAN, with Bader's analysis of the density", "program": "our DFT code", "known_error": "In our tests on over 100 crystals, our DFT code's and VASP's mean charges of an element differed by 0.01 e in the median, and by about 0.3 e at most, in perchlorates, where our DFT code's match a calculation with all the electrons."}, "notes": ["A Bader charge is not an oxidation state: in a salt it's usually smaller, and in an alloy it also counts how the atoms share the space.", "Our own script averages the atoms' charges, and gives any maximum of the density on a bond between two like atoms of a non-metal or metalloid to those atoms.", "Electrons between the atoms, as in an electride, count as an atom's unless the density has a maximum there.", "The values leave out spin–orbit coupling."], "structure": {"cell": {"a": 3.381, "c": 11.739}, "sites": [["Hf", "4f", "1/3", "2/3", 0.1005], ["S", "2b", 0, 0, 0.25]], "relaxed_in": "r²SCAN", "starting_structure": "a calculated one from the Materials Project"}, "values": {"mean_charges_e": {"Hf": 0.72, "S": -1.44}, "mean_basin_volumes_Å3": {"Hf": 19.0, "S": 20.1}}, "ground_state": {"method": "r²SCAN", "program": "our DFT code", "energy_above_hull_meV_per_atom": 0, "magnetic_order": "none"}, "run_times": {"this_property": ["Our DFT code, r²SCAN single point with Bader charges (6 atoms, 1,125 k-points): 14 s on 4 vCPUs (AMD EPYC)."]}}